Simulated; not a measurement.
{"formula": "Fe3P", "space_group": "I-4", "property": "the elastic constants, and the bulk, shear and Young's moduli", "method": {"name": "small strains, starting from the crystal as relaxed in r²SCAN+rVV10", "program": "our DFT code", "run_in": "r²SCAN+rVV10", "as_run": ["Our DFT code strained the relaxed crystal, in r²SCAN+rVV10."], "in_general": "The cell is strained slightly along each independent direction, its atoms are relaxed, and the elastic constants are read from the stresses, in the ground state's own method and magnetic order. The moduli are Hill's means for a dense polycrystal at 0 K. They say how a perfect crystal gives at first, and nothing of when it yields or breaks. Our DFT code, VASP or ABINIT gives the forces and stresses, and our own scripts fit the constants to them. Outside our DFT code they also relax the atoms, and they correct VASP's stress for its cutoff."}, "notes": ["Our DFT code strained the relaxed crystal, in r²SCAN+rVV10."], "structure": {"cell": {"a": 9.085, "c": 4.362}, "sites": [["Fe", "8g", 0.0122, 0.1419, 0.2466], ["Fe", "8g", 0.0855, 0.599, 0.0126], ["Fe", "8g", 0.1862, 0.7123, 0.4898], ["P", "8g", 0.0249, 0.2088, 0.7449]], "relaxed_in": "r²SCAN+rVV10", "starting_structure": "a calculated one from the Materials Project"}, "values": {"bulk_modulus_in_GPa": 180, "shear_modulus_in_GPa": 76, "Young's_modulus_in_GPa": 200}, "notes_on_the_results": {"notes": ["Elastic constants in GPa (atoms relaxed under strains of about 2%, x along a and y in the plane of a and b): C₁₁ = 246, C₁₂ = 177, C₁₃ = 119, C₃₃ = 295, C₄₄ = 87.6, C₆₆ = 114, C₁₆ = 6.0.", "A polycrystal, by Hill's mean: bulk modulus 180 GPa, shear modulus 76.0 GPa, Young's modulus 200 GPa, Poisson's ratio 0.31."]}, "run_times": {"this_calculation": ["Our DFT code, r²SCAN+rVV10 relaxation in a fixed cell for the elastic constants, 5 runs (16 atoms, 11×11×11 k-mesh, spin-polarised): from 11 min (6 steps) to 2.3 h (7 steps) on 16 vCPUs (AMD EPYC), summing to 4.2 h."]}}